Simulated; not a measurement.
{"formula": "C5H4CuO4", "space_group": "P4_12_12", "property": "altermagnetism and spin splitting", "method": {"name": "r²SCAN+rVV10", "program": "dft", "known_error": "Its classing of a given order agreed with a second analysis for all 137 antiferromagnets in our tests, and r²SCAN overstated the largest splitting by 40% in the one metal that we set against photoemission (Yang et al., arXiv:2405.12575)."}, "notes": ["These values belong to the calculated collinear order, which may well not be the real one, and another order would have others.", "In the calculated order, spins are opposed in half of the Cu–Cu pairs at 4.45 Å. The real crystal's pattern can be another.", "The remaining notes are on the crystal's structure and ground state.", "r²SCAN binds monovalent Cu in oxides too weakly against divalent Cu and the metal, by about 0.1 eV for each Cu atom in our test against measurement. So it makes Cu₂O unstable against CuO and Cu, though the real one is stable.", "Without a U, the gap in r²SCAN+rVV10 of a compound with moments on an open d shell can be several times too narrow.", "r²SCAN+rVV10 can choose the wrong magnetic order, or give one to a crystal that really has none."], "caution": "Some of these results are doubtful; see the notes after them.", "structure": {"cell": {"a": 6.601, "c": 11.886}, "sites": [["Cu", "4a", 0.2294, 0.2294, 0], ["H", "8b", 0.039, 0.6273, 0.7532], ["H", "8b", 0.1534, 0.7387, 0.6262], ["C", "4a", 0.8749, 0.8749, 0], ["C", "8b", 0.0365, 0.8713, 0.0866], ["C", "8b", 0.1654, 0.7052, 0.7151], ["O", "8b", 0.0244, 0.8023, 0.4235], ["O", "8b", 0.0148, 0.7529, 0.1688]], "relaxed_in": "r²SCAN+rVV10", "starting_structure": "a measured one from the Crystallography Open Database"}, "values": {"is_altermagnet": true, "largest_spin_moment_within_a_sphere_μB": 0.67, "wave_type": "d", "mean_splitting_in_the_top_1_eV_of_filled_states_eV": 0.006, "mean_splitting_in_the_bottom_1_eV_of_empty_states_eV": 0.0, "largest_splitting_in_those_filled_states_eV": 0.039, "is_clearly_below_other_sorts_of_order": false, "best_other_order_less_best_altermagnet_meV_per_magnetic_atom": 0.0}, "ground_state": {"method": "r²SCAN+rVV10", "program": "dft", "energy_above_hull_meV_per_atom": 207, "magnetic_order": "antiferromagnetic"}, "notes_on_the_results": {"notes": ["It is an altermagnet, of d-wave type. No translation or inversion takes one spin's atoms to the other's, but a twofold screw rotation does. So the two spins' bands are split, with a sign that changes across two surfaces through Γ. Of the orders that were searched, the best that isn't an altermagnet lies within 0.5 meV per Cu of it, which is too close to rank. That compares the best order of each sort on the structure and k-points of the search's rougher runs, and so leaves out what each gains by relaxing. An order that alternates from cell to cell is no altermagnet. For each of the 7 distinct ways to double the cell, the one that is most like this order was also run, with no atom moved from this order's own relaxed structure. The lowest of those, which alternates across the (101) planes, lies 1.1 meV per Cu higher. The energy that is given for the best other order counts the lowest of the doubled cells too.", "The splittings leave out spin–orbit coupling, and are between each band and the same band of the other spin at its k-point. A mean splitting is over a mesh of 251 k-points that is skewed to keep off the planes where symmetry allows no splitting. The largest splitting found in the top 1 eV of the filled states is 0.039 eV, between −0.93 and −0.89 eV from the valence top, at a point near k = (0.21, 0.01, 0.23). Bands are paired in order of energy, which understates a splitting where they cross. Here k is in the reciprocal axes of the conventional cell.", "The remaining notes are on the crystal's structure and ground state.", "Its volume ends 6% smaller than in the measured structure from which it began."]}, "run_times": {"this_property": ["r²SCAN+rVV10 single point with band energies (56 atoms, 72 k-points, bands at 125 k-points, spin-polarised): 2.9 min on 16 vCPUs (AMD EPYC).", "r²SCAN+rVV10 single point, 8 runs (spin-polarised): from 53 s to 1.9 min (both of those: 112 atoms, 32 k-points) on 16 vCPUs (AMD EPYC), summing to 9.6 min.", "Together these used 3.3 vCPU-hours."]}}